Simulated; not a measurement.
{"formula": "MnRhIr2", "space_group": "I4/mmm", "property": "Mössbauer parameters", "of": {"nucleus": "193Ir"}, "method": {"name": "r²SCAN", "program": "dft", "known_error": "These runs use the DFT code's usual PAW data, as the ground state did."}, "notes": ["The hyperfine field rests on the calculated magnetic order, leaves out its orbital and dipolar parts, which can be as large, and isn't given as a value. It has hardly been tested at this nucleus, and may be several times off.", "Spin–orbit coupling is left out, which can move the gradients at and beside Ir. In our tests it moved some heavy elements' by next to nothing, and Bi's in Bi₂Se₃ by over half.", "The gradients are those of the magnetic state, whose order, uneven filling of the orbitals or slight distortion can give a site a gradient or an asymmetry that the structure's symmetry forbids.", "The remaining notes are on the crystal's structure and ground state.", "r²SCAN can give a metal moments that are too large, or that the real one lacks, and can choose the wrong order."], "values": {"sites": {"Ir": {"isomer_shift_mm_per_s": 0.61, "quadrupole_splitting_mm_per_s": 0.58, "Vzz_1e21_V_per_m2": 3.78, "asymmetry": 0, "Vzz_axis": "along c", "contact_hyperfine_field_T": null}}}, "structure": {"cell": {"a": 3.809, "c": 7.643}, "sites": [["Mn", "2a", 0, 0, 0], ["Rh", "2b", 0, 0, 0.5], ["Ir", "4d", 0, 0.5, 0.25]], "relaxed_in": "r²SCAN", "starting_structure": "a calculated one from the Alexandria database"}, "ground_state": {"method": "r²SCAN", "program": "dft", "energy_above_hull_meV_per_atom": 21, "magnetic_order": "antiferromagnetic"}, "notes_on_the_results": {"notes": ["The parameters are for atoms at rest. Velocities are for the γ ray of 73 keV. The splitting has the sign of eQVzz, for the ground level's tabulated quadrupole moment Q of +751 mb (Stone, IAEA, INDC(NDS)-0833, 2021).", "At Ir the calculation gives a contact hyperfine field of zero.", "By Löwdin's projections in the DFT code, Ir's d orbitals hold 7.96 electrons, and dxy + dx²−y² − (dxz + dyz)/2 − dz² is −0.07, with z along the axis of Vzz. These counts move charge from anions to cations, so they compare only between sites with like neighbours, and to about 0.03 electron. A positive imbalance makes Vzz more positive, but uneven p orbitals, which aren't counted, often outweigh it.", "The isomer shift is against Ir metal, from the density at the nucleus by a straight line that is fitted to the measured shifts of 7 sites. So few sites make the known error itself unsure, and five of them are complex ions, which we calculated in salts of our own choice."]}, "run_times": {"this_property": ["r²SCAN single point with electric field gradients (8 atoms, 3,584 k-points, spin-polarised): 94 s on 16 vCPUs (Intel Xeon).", "r²SCAN single point with electric field gradients on a coarser k-mesh as a check (8 atoms, 1,690 k-points, spin-polarised): 6.9 min on 4 vCPUs (Intel Xeon).", "r²SCAN single point (8 atoms, 810 k-points, spin-polarised): 77 s on 4 vCPUs (Intel Xeon).", "Together these used 58 vCPU-minutes."]}}